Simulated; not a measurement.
{"formula": "Ga4Sb3As", "space_group": "I-42m", "property": "point defect", "of": {"defect": "As vacancy"}, "method": {"name": "HSE06 supercell at one k-point, with the atoms held where r²SCAN+rVV10 left them after a search in PBEsol, and corrected for its size", "program": "VASP 6.6.1, with our DFT code for the band gap and the permittivities, our DFT code for the step to the valence-band top, and pydefect 0.10.1 for the correction", "known_error": "Seven anion vacancies' levels were 0.5 eV from measured ones on average. Any check of this hybrid's levels against measurement, here or in the notes, used r²SCAN's step from the supercell's highest filled level to the valence-band top. None was repeated with the hybrid's own step, which is used here. That step is calculated in our DFT code, and is taken to be the same in VASP."}, "notes": ["Charges from +3 to −3 were calculated, in a supercell of 48 atoms whose images lie 11.2 Å apart. There, at one mean-value k-point, away from Γ, VASP relaxed 21 defect structures with PBEsol, and then, with r²SCAN+rVV10, the best at each charge that the defect held. A relaxation stops, often at its first step in the second functional, once it is predicted to gain under 4 meV more in the first or 8 meV in the second, and that gain is counted. One that runs out of steps may have up to 50 meV left. The size correction (after Kumagai and Oba) uses a static permittivity of 14.6, from our DFT code's perturbation theory with r²SCAN. That functional gives this crystal a direct gap of only 0.52 eV, so the permittivity is a rough one, from a coarse k-mesh that avoids the points of high symmetry.", "The remaining notes are on the crystal's structure and ground state.", "Without spin–orbit coupling, a narrow gap in r²SCAN+rVV10 of a compound of Sb, Te, Hg or Tl can be too wide as well as too narrow.", "With spin–orbit coupling a gap in r²SCAN+rVV10 is usually too narrow, so it needn't be nearer the real one than the gap without."], "structure": {"cell": {"a": 5.991, "c": 11.97}, "sites": [["Ga", "8i", 0.2371, 0.2371, 0.3794], ["Sb", "2a", 0, 0, 0], ["Sb", "4d", 0, 0.5, 0.25], ["As", "2b", 0, 0, 0.5]], "relaxed_in": "r²SCAN+rVV10", "starting_structure": "a calculated one from the Open Quantum Materials Database"}, "values": {"host_band_gap_eV": 0.87, "stable_charges": [1, -1], "transition_levels": [{"charges": "+1/-1", "above_valence_band_eV": 0.4, "below_conduction_band_eV": 0.48}]}, "ground_state": {"method": "r²SCAN+rVV10", "program": "our DFT code", "energy_above_hull_meV_per_atom": 15, "magnetic_order": "none"}, "notes_on_the_results": {"notes": ["VASP then ran HSE06 on five of the defect's structures and on the perfect cell, with the atoms held. Those are the states that were stable in r²SCAN or might become so, and the hybrid hasn't tested any other charge. The valence-band top is the perfect cell's highest level, moved by HSE06's own step from its k-point to the true top, and the gap of 0.9 eV is HSE06's by our DFT code. These values leave out spin–orbit coupling, which narrows the ground state's gap by 0.19 eV. The step from the perfect cell's highest filled level to the valence-band top is 0.24 eV, by two HSE06 runs in our DFT code on r²SCAN+rVV10's structures: the perfect supercell at its one k-point, and the crystal's own cell on a k-mesh. Having only one k-point shifts that level, usually downwards through the exact exchange, and counting the step from it cancels that error.", "As the Fermi level rises through the gap, the defect's charge goes from +1 to −1. (+1/−1) lies 0.40 eV above the valence-band top and 0.48 eV below the conduction-band bottom. It takes more than one electron at once (negative U), and there the charge 0 lies 0.14 eV higher.", "Counting from the valence-band top, the study from r²SCAN+rVV10's energies, in the same gap, has (+1/−1) at 0.28 eV; (−1/−3) at 0.84 eV.", "At a charge of +1, its 4 nearest Ga (at first 2.47 Å away) move by up to 0.5 Å outwards and 0.7 Å inwards. At a charge of −1, its 4 nearest Ga (at first 2.47 Å away) move about 0.45 Å inwards."]}, "run_times": {"this_property": ["Our DFT code, r²SCAN single point, 2 runs (8 atoms): 8 s (75 k-points) and 8 s (200 k-points) on 4 vCPUs (Intel Xeon 6975P-C).", "Our DFT code, r²SCAN single point with band energies, 3 runs (8 atoms): from 7 s (147 k-points, bands at 3 k-points) to 19 s (147 k-points, bands at 70 k-points) on 4 vCPUs, summing to 34 s.", "Our DFT code, HSE06 single point with band energies (8 atoms, 75 k-points, bands at 1 k-point): 43 s on 16 vCPUs (AMD EPYC).", "Our DFT code, r²SCAN DFPT permittivity and Born charges with their ground state (8 atoms, 75 k-points): 12 min on 4 vCPUs (AMD EPYC).", "Our DFT code, r²SCAN DFPT Γ-point phonons with their ground state (8 atoms, 75 k-points): 5.8 min on 16 vCPUs (AMD EPYC).", "pydefect, finite-size charge corrections, 26 runs: 2 to 3 s each on 4 vCPUs, summing to 57 s.", "Our DFT code, HSE06 single point of the perfect supercell for the step to the valence-band top (48 atoms, 1 k-point): 10 s on 16 vCPUs (Intel Xeon).", "Our DFT code, HSE06 single point with band edges for the step to the valence-band top (8 atoms, 125 k-points): 8 s on 16 vCPUs (Intel Xeon).", "Its runs, timed or not, include those on the perfect crystal, and the semilocal search for the defect's structures."]}}